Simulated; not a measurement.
{"formula": "BaNd2CuO5", "space_group": "P4/mbm", "property": "orbital make-up of the electronic states", "method": {"name": "r²SCAN+U (U = 3 eV on Cu), with Löwdin's projections of the states", "program": "our DFT code", "known_error": "In our tests on eleven compounds of Cr to Ni, VASP's U, which acts on other orbitals than our DFT code's, gave the d states 1 to 9 points more of the valence edge, in one made the lowest empty state another band's, and moved the d states' centre up by up to 0.4 eV and the anion's p down by up to 0.6 in the five where those were compared, while another choice of orbitals often changes a share by 10 to 60% of itself."}, "notes": ["Our DFT code projects the states on free atoms' orbitals, made orthogonal by Löwdin's method, and our own script averages over energy, so counts and shares are approximate.", "A shell's centre is the mean energy of the middle 80% of its filled states, over all its element's atoms, and its marks are the means around their 10% and 90% points. Its count includes its share of the bonds, so a formally empty shell has one too.", "What a shell has below the lowest energy that is counted, as in the 2s bands of N, O and F, is left out, so its count can be short.", "Energies are from the valence-band top, and states are counted down to −12 eV, or −17 for Ba 5p. A shell may have gaps between its marks, so its centre is a mean and needn't be a level. Weight in a distant band can pull a mark far out, and the centre too.", "The U lowers the filled states of the shell that it acts on and raises the empty ones, so these figures depend on its size.", "The shares of the highest filled and the lowest empty state are means over any states that are degenerate with them. Those within 0.3 eV can differ, since a flatter band nearby can outweigh that state.", "The rest of the states lies in shells that aren't named, such as most elements' outer s, or in no orbital, as between the atoms. Most metals' empty p shells aren't projected on, so their neighbours' counts and shares take in part of that weight.", "The empty d shell of Ba is projected on for the shares, and not for the counts.", "The d shells of Ba and Nd are wide enough to take in part of the neighbours' states, so their weight in the filled states can be too high.", "These states are calculated without spin–orbit coupling, which would split Ba 5p.", "The remaining notes are on the crystal's structure and ground state.", "Nd is calculated as trivalent, with its 4f electrons held in the core, so their moment and levels are left out. Its PAW file is pslibrary's, regenerated with an added f projector that was set by agreement with VASP.", "In our tests on ten oxides and oxychlorides of divalent Cu, the gap in r²SCAN with a U missed measured ones by 0.4 eV on average, and was from 1.0 too narrow to 0.4 too wide.", "r²SCAN+U can choose the wrong magnetic order, or give one to a crystal that really has none."], "caution": "The crystal's structure or ground state is in some doubt; see the notes after the results.", "values": {"filled_shells": {"Ba 5p": {"electrons_per_atom": 5.9, "centre_eV": -11.61, "lower_mark_eV": -11.7, "upper_mark_eV": -10.9}, "Nd 5d": {"electrons_per_atom": 1.3, "centre_eV": -2.81, "lower_mark_eV": -4.7, "upper_mark_eV": -1.5}, "Cu 3d": {"electrons_per_atom": 9.2, "centre_eV": -4.08, "lower_mark_eV": -5.5, "upper_mark_eV": -1.9}, "O 2p": {"electrons_per_atom": 5.0, "centre_eV": -2.26, "lower_mark_eV": -4.3, "upper_mark_eV": -1.0}}, "shares_within_0.3_eV_of_the_valence_band_top_percent": {"O 2p": 71, "Cu 3d": 20, "Nd 5d": 4, "the rest": 5}, "shares_within_0.3_eV_of_the_conduction_band_bottom_percent": {"Cu 3d": 55, "O 2p": 32, "Nd 5d": 6, "the rest": 6}, "shares_of_the_highest_filled_state_percent": {"O 2p": 76, "Cu 3d": 18, "Nd 5d": 3, "the rest": 3}, "shares_of_the_lowest_empty_state_percent": {"Cu 3d": 55, "O 2p": 30, "Nd 5d": 7, "Ba 5d": 1, "the rest": 7}, "other_spins_edge_below_the_valence_band_top_eV": 0.66, "other_spins_edge_above_the_conduction_band_bottom_eV": 0.69, "top_and_bottom_have_opposite_spins": true}, "structure": {"cell": {"a": 6.718, "c": 5.834}, "sites": [["Ba", "2a", 0, 0, 0], ["Nd", "4h", 0.1722, 0.6722, 0.5], ["Cu", "2d", 0, 0.5, 0], ["O", "2b", 0, 0, 0.5], ["O", "8k", 0.3608, 0.8608, 0.2416]], "relaxed_in": "r²SCAN+U (U = 3 eV on Cu)", "starting_structure": "a measured one from the Crystallography Open Database"}, "ground_state": {"method": "r²SCAN+U", "program": "our DFT code", "energy_above_hull_meV_per_atom": 0, "magnetic_order_without_4f_moments": "ferromagnetic", "kind_of_order_is_decided_in_this_method": false}, "notes_on_the_results": {"notes": ["The highest energy at which Ba 5p holds most of the states is −11.31 eV, and the next band begins 5.20 eV above that.", "The remaining notes are on the crystal's structure and ground state.", "The magnetic order is undecided, since the lowest states are too close to rank with confidence.", "The gap depends on the order: in r²SCAN+U and on the same k-points, another state, with opposed spins and no net moment, has a gap that is 0.14 eV wider.", "The electrons with a U may settle in several states, and this is the lowest that a search found in this cell."]}, "run_times": {"this_property": ["Our DFT code, r²SCAN+U single point with density of states, 2 runs (18 atoms, 80 k-points, 810-point k-mesh for the density of states, spin-polarised): 48 to 52 s each on 16 vCPUs (AMD EPYC).", "Of these, the runs added for the analysis of the shells (methods run: r²SCAN+U) used 13 vCPU-minutes.", "Of these, the runs added for the analysis of the band edges (methods run: r²SCAN+U) used 14 vCPU-minutes.", "A calculation may also rest on runs that weren't added for it."]}}